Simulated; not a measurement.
{"formula": "Bi", "space_group": "C2/m", "property": "phonon-limited electrical resistivity", "method": {"name": "An attempt at harmonic phonons and their coupling to the electrons by linear response in PBEsol, with spin–orbit coupling", "program": "dft", "known_error": "In our tests on 16 heavy metals it gave 0.6 to 1.3 times the measured resistivities, and typically 0.85 times."}, "notes": ["The second relaxation and the linear response have no dispersion forces.", "The second relaxation has no spin–orbit coupling.", "It's in PBEsol since the DFT code's linear response in r²SCAN doesn't take spin–orbit coupling."], "caution": "The crystal's structure or ground state is in some doubt; see the notes after the results.", "values": {"resistivity_300K_microohm_cm": null}, "structure": {"cell": {"a": 6.79, "b": 6.233, "c": 3.318, "beta": 109.23}, "sites": [["Bi", "4i", 0.2411, 0, 0.1223]], "relaxed_in": "r²SCAN+rVV10", "starting_structure": "a calculated one from the Materials Project"}, "ground_state": {"method": "r²SCAN+rVV10", "program": "dft", "energy_above_hull_meV_per_atom": 66, "magnetic_order": "none"}, "notes_on_the_results": {"notes": ["No value is given. In PBEsol it has an imaginary harmonic phonon, of 2.1i meV at q = (0.4, 0, −0.4) in the reciprocal axes of the cell that is given. The crystal may distort, or be held by its atoms' own motion, or the functional may be wrong. A mode this small can also come from too few k-points. In that phonon, Bi has 100% of the atoms' mean square displacement. That displacement is 100% in the plane of a and c. Of the mean square motion between Bi and its nearest neighbours (Bi), 2% is along the bonds and the rest across them. The interpolated phonons have a larger imaginary one, of 3.2i meV at q = (0.56, 0, −0.5) in the reciprocal axes of the cell that is given, which may be a real instability or the interpolation's fault. There were 4 runs, in which the phonons' mesh, the k-points and the Fermi surface's mesh stood for supercells of the following widths. At 11, 33 and 88 Å, some phonons came out imaginary between the calculated wavevectors. At 12, 37 and 100 Å, a calculated phonon was imaginary, at 1.0i meV. At 14, 28 and 113 Å, some phonons came out imaginary between the calculated wavevectors. At 16, 31 and 94 Å, a calculated phonon was imaginary, at 2.1i meV. For the linear response, the crystal was first relaxed again in PBEsol, where its volume is 2.3% smaller and its cell's proportions change by 18%.", "The remaining notes are on the crystal's structure and ground state.", "Started from a learned potential's guess instead, DFT relaxes the crystal into another form, with space group Pm-3m and 33.80 Å³ per atom, which is 13 meV per atom lower.", "Another structure of this formula, a measured one (COD 9009658) in space group R-3m, lies 66 meV per atom below the crystal."]}, "run_times": {"this_property": ["PBEsol single point (2 atoms, 144 k-points): 10 s on 4 vCPUs (Intel Xeon).", "PBEsol relaxation, 2 runs (2 atoms, 13 steps): 96 s (1,500 k-points) and 1.7 min (1,440 k-points) on 4 vCPUs (Intel Xeon).", "PBEsol relaxation (2 atoms, 3,920 k-points, 11 steps): 27 s on 16 vCPUs (AMD EPYC).", "PBEsol+SOC DFPT electron–phonon coupling with its ground state, Boltzmann resistivity and Eliashberg equations, stopped early after an imaginary phonon, 4 runs (2 atoms): from 11 min (360 k-points, 45-point q-mesh) to 24 min (288 k-points, 36-point q-mesh) on 60 vCPUs (Intel Xeon), summing to 61 min.", "Together these used 61 vCPU-hours."]}}